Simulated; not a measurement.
{"formula": "Ti2NbP", "space_group": "Cmcm", "property": "surface energy and work function", "of": {"face": "(1 3 0)", "termination": "P, with Nb at 0.31 Å beneath it as cut"}, "method": {"name": "r²SCAN on a slab", "program": "dft", "known_error": "In our r²SCAN tests, work functions were 0.2 eV too low on average and up to 0.7 (37 faces of 16 crystals), and five elements' mean surface energies within 21% of measurement; compounds' are untested."}, "notes": ["The surface stress is rough: in our test on one face of a metal, it went from 0.8 to 1.9 N/m with the mesh and the thickness.", "The cut breaks 22.4 Ti–Nb (2.95 to 3.30 Å), 14.9 Ti–Ti (2.74 to 3.43 Å), 7.5 Nb–P (2.64 to 2.73 Å), 7.5 Ti–P (2.49 Å) and 3.7 Nb–Nb (3.43 Å) bonds per nm², for the two new faces together.", "The slab is bare and stoichiometric. A learned potential (PET-OMat) chose its cut and starting positions, from which r²SCAN relaxed it. A reconstruction may have been missed, and no other thickness was tried."], "values": {"surface_energy_J_per_m2": 2.11, "work_function_eV": 4.18, "tensile_surface_stress_averaged_over_directions_N_per_m": 2.9, "outer_atoms_move_out_from_slab_middle_A": {"P": 0.0}}, "structure": {"cell": {"a": 3.434, "b": 9.461, "c": 7.663}, "sites": [["Ti", "8f", 0, 0.1396, 0.0468], ["Nb", "4c", 0, 0.4471, 0.25], ["P", "4c", 0, 0.7352, 0.25]], "relaxed_in": "r²SCAN", "starting_structure": "a guess, made by putting other elements into another crystal's structure, and relaxing or resizing it with learned potentials", "slab": {"atoms": 40, "thickness_A": 11.6, "surface_cell": {"a": 6.99, "b": 7.66, "gamma": 90.0}}}, "ground_state": {"method": "r²SCAN", "program": "dft", "energy_above_hull_meV_per_atom": 0, "magnetic_order": "none"}, "run_times": {"this_property": ["The learned potential PET-OMat, first guess at the structure, which DFT may not use (8 atoms): 8 s on 4 vCPUs (Intel Xeon).", "The learned potential PET-OMat, screening and relaxations of candidate slabs, 3 runs (at most 112 atoms): from 31 s (1 face) to 2.4 min (13 faces) on 16 vCPUs, summing to 3.5 min.", "r²SCAN relaxation in a fixed cell, 4 runs (cell with vacuum): from 49 s (16 atoms, 121 k-points, 6 steps) to 3.4 min (32 atoms, 44 k-points, 8 steps) on 16 vCPUs (Intel Xeon), summing to 6.2 min.", "r²SCAN single point, 8 runs: from 21 s (8 atoms, 2,304 k-points) to 2.9 min (32 atoms, 96 k-points, cell with vacuum) on 16 vCPUs (Intel Xeon), summing to 8.7 min.", "Together these used 4.9 vCPU-hours.", "These runs were for 4 cuts of its faces together."]}}